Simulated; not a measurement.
{"formula": "Bi2(SO4)(TeO3)2", "space_group": "C2/c", "property": "point defect", "of": {"defect": "O vacancy", "site": ["O", "8f", 0.0833, 0.0093, 0.2988]}, "method": {"name": "HSE06 supercell at one k-point, with the atoms held where r²SCAN left them after a search in PBEsol, and corrected for its size", "program": "VASP 6.6.1, with our DFT code for the band gap and the permittivities, and pydefect 0.10.1 for the correction", "known_error": "Seven anion vacancies' levels were 0.5 eV from measured ones on average."}, "notes": ["Only the nearest neighbours are listed, so longer bonds may be left out.", "In such a compound of Bi, HSE06's gap may be too wide as well as too narrow, and the levels' depths err with it.", "The remaining notes are on the crystal's structure and ground state.", "With spin–orbit coupling a gap in r²SCAN is usually too narrow, so it needn't be nearer the real one than the gap without."], "caution": "Some of these results are doubtful; see the notes after them.", "structure": {"cell": {"a": 15.829, "b": 7.563, "c": 8.117, "beta": 112.79}, "sites": [["Bi", "8f", 0.1814, 0.1479, 0.1436], ["Te", "8f", 0.1139, 0.4263, 0.4647], ["S", "4e", 0, 0.8979, 0.25], ["O", "8f", 0.0128, 0.214, 0.9083], ["O", "8f", 0.0833, 0.0093, 0.2988], ["O", "8f", 0.1244, 0.3703, 0.2461], ["O", "8f", 0.1957, 0.2665, 0.6218], ["O", "8f", 0.2013, 0.3879, 0.0056]], "relaxed_in": "r²SCAN", "starting_structure": "a calculated one from the Materials Cloud three-dimensional crystals database, as copied in the data set Massive Atomic Diversity"}, "values": {"host_band_gap_eV": 4.94, "stable_charges": [2, 0], "further_charges_may_be_stable": true, "transition_levels": [{"charges": "+2/0", "above_valence_band_eV": 2.22, "below_conduction_band_eV": 2.72}]}, "ground_state": {"method": "r²SCAN", "program": "our DFT code", "energy_above_hull_meV_per_atom": 0, "magnetic_order": "none"}, "notes_on_the_results": {"notes": ["From another starting structure this defect rearranged the whole cell, so a lower form exists, its energies are upper limits, and its levels may be wrong.", "Charges from +4 to 0 were calculated, in a supercell of 90 atoms whose images lie 9.6 Å apart. There, at one mean-value k-point, away from Γ, VASP relaxed twelve defect structures with PBEsol, and then, with r²SCAN, the best at each charge that the defect held. A relaxation stops, often at its first step in the second functional, once it is predicted to gain under 4 meV more in the first or 8 meV in the second, and that gain is counted. One that runs out of steps may have up to 50 meV left. The size correction (after Kumagai and Oba) uses a static permittivity of 14 to 21 by axis. Of three sites it is on the one that is lowest at a charge of +2, by 0.21 and 0.45 eV in PBEsol. Its other charges were started only there, and on another site its levels may differ. Of the five sites that O has, only three were calculated.", "VASP then ran HSE06 on three of the defect's structures and on the perfect cell, with the atoms held. Those are the states that were stable in r²SCAN or might become so, and the hybrid hasn't tested any other charge. The valence-band top is the perfect cell's highest level, moved by r²SCAN's step from its k-point to the true top, and the gap of 4.9 eV is HSE06's by our DFT code. These values leave out spin–orbit coupling, which narrows the ground state's gap by 0.38 eV.", "As the Fermi level rises through the gap, the defect's charge goes from +2 to 0. (+2/0) lies 2.22 eV above the valence-band top and 2.72 eV below the conduction-band bottom. It takes more than one electron at once (negative U), and there the charge +1 lies 0.30 eV higher. No negative state was found to be stable in the gap.", "Counting from the valence-band top, the study from r²SCAN's energies, in the same gap, has (+2/0) at 2.06 eV.", "At a charge of +2, one S atom nearby moves 1.3 Å away from the site, and then has 4 O at 1.44 to 1.60 Å. At a charge of 0, its nearest S (at first 1.48 Å away) moves about 0.15 Å inwards.", "At a charge of 0, HSE06 leaves a force of 0.8 eV/Å, net of any in the perfect cell, on an atom, so that state might gain up to some tenths of an eV by relaxing.", "No run was made at a negative charge, since the search stops where PBEsol shows no level of the defect's own for more electrons, so such a state isn't ruled out.", "The remark that a lower form exists rests on a run at a charge of −4, beyond the charges that were calculated here. So a further charge may be stable, but that doesn't show a lower form at any of these.", "The remaining notes are on the crystal's structure and ground state.", "Without spin–orbit coupling, a wide gap in r²SCAN of an oxide of Bi is typically within about 10% of the measured edge of absorption."]}, "run_times": {"this_property": ["Our DFT code, r²SCAN single point (30 atoms, 3×3×3 k-mesh): 16 s on 4 vCPUs (AMD EPYC).", "Our DFT code, HSE06 single point with band energies (30 atoms, 16 k-points, bands at 2 k-points): 2.5 min on 16 vCPUs (AMD EPYC).", "Our DFT code, r²SCAN single point with band energies (30 atoms, 48 k-points, bands at 4 k-points): 12 s on 16 vCPUs (AMD EPYC).", "Our DFT code, r²SCAN DFPT Γ-point phonons, permittivity and Born charges with their ground state (30 atoms, 3×3×3 k-mesh, further k-points of its own for the field's response): 1.8 min on 16 vCPUs (AMD EPYC).", "Our DFT code, r²SCAN DFPT Γ-point phonons with their ground state (30 atoms, 100 k-points): 4.0 min on 16 vCPUs (AMD EPYC).", "pydefect, finite-size charge corrections, 14 runs: 2 to 3 s each on 4 vCPUs, summing to 39 s.", "Its runs, timed or not, include those on the perfect crystal, and the semilocal search for the defect's structures."]}}